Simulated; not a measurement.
{"formula": "Mg3NiAl3Si2", "space_group": "P-62m", "property": "orbital make-up of the electronic states", "method": {"name": "r²SCAN, with Löwdin's projections of the states", "program": "our DFT code", "known_error": "In our tests on 61 crystals, our DFT code and VASP agreed within 0.05 eV on a centre and 1 point on a share nine times in ten, but another choice of orbitals often changes a share by 10 to 60% of itself, and typically moves a centre by 0.1 eV, or by 0.3 for an early metal's d and 0.7 for a metal's p."}, "notes": ["Our DFT code projects the states on free atoms' orbitals, made orthogonal by Löwdin's method, and our own script averages over energy, so counts and shares are approximate.", "A shell's centre is the mean energy of the middle 80% of its filled states, over all its element's atoms, and its marks are the means around their 10% and 90% points. Its count includes its share of the bonds, so a formally empty shell has one too.", "Energies are from the Fermi level, and states are counted down to −12 eV, or −17 for Al 3p and Si 3p. A shell may have gaps between its marks, so its centre is a mean and needn't be a level. Weight in a distant band can pull a mark far out, and the centre too.", "Densities of states are of both spins, and are converged to about 5%, except beside narrow peaks and in dips. Those at the Fermi level are averaged over about 0.1 eV, so beside a steep edge they take in its tail.", "The rest of the states lies in shells that aren't named, such as most elements' outer s, or in no orbital, as between the atoms. Most metals' empty p shells aren't projected on, so their neighbours' counts and shares take in part of that weight."], "values": {"filled_shells": {"Ni 3d": {"electrons_per_atom": 9.0, "centre_eV": -2.2, "lower_mark_eV": -3.2, "upper_mark_eV": -1.5}, "Al 3p": {"electrons_per_atom": 2.6, "centre_eV": -3.91, "lower_mark_eV": -8.5, "upper_mark_eV": -0.8}, "Si 3p": {"electrons_per_atom": 3.7, "centre_eV": -2.99, "lower_mark_eV": -6.3, "upper_mark_eV": -0.6}}, "states_at_the_fermi_level_per_eV_per_atom": 0.18, "mean_states_per_eV_per_atom_in_ranges_from_the_fermi_level": {"−1.5 to 0 eV": 0.39, "−0.3 to 0 eV": 0.26, "0 to 0.3 eV": 0.14, "0 to 1.5 eV": 0.25}, "shares_at_the_fermi_level_percent": {"Si 3p": 45, "Al 3p": 30, "Ni 3d": 5, "the rest": 20}, "states_at_the_fermi_level_per_eV_per_atom_of_its_element": {"Ni 3d": 0.073, "Al 3p": 0.16, "Si 3p": 0.37}}, "structure": {"cell": {"a": 6.639, "c": 3.872}, "sites": [["Mg", "3f", 0.3976, 0, 0], ["Ni", "1a", 0, 0, 0], ["Al", "3g", 0.7599, 0, 0.5], ["Si", "2d", "1/3", "2/3", 0.5]], "relaxed_in": "r²SCAN", "starting_structure": "a calculated one from the Alexandria database"}, "ground_state": {"method": "r²SCAN", "program": "our DFT code", "energy_above_hull_meV_per_atom": 51, "magnetic_order": "none"}, "notes_on_the_results": {"notes": ["Within 1.5 eV of the Fermi level the density of states, per eV and atom and averaged over about 0.1 eV, is highest (0.65) at the lower end of that range. Within 1.5 eV of the Fermi level it is lowest (0.14) at +0.20 eV."]}, "run_times": {"this_property": ["Our DFT code, r²SCAN single point with density of states (9 atoms, 324 k-points, 2,448-point k-mesh for the density of states): 12 s on 16 vCPUs (AMD EPYC)."]}}